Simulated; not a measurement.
{"formula": "C15H21BrO2", "space_group": "P2_1", "property": "spin–orbit splittings at the band edges", "method": {"name": "r²SCAN with spin–orbit coupling", "program": "dft", "known_error": "In our tests on 11 semiconductors with no atom heavier than tellurium, r²SCAN's split-off energies were typically 5% under the measured ones (in Carrier and Wei, arXiv:cond-mat/0403409), while its gaps are usually too narrow, and its spin splittings have had only one test against measurement (Sakano et al., arXiv:1205.3005)."}, "notes": ["The bands, and so the gap, were made self-consistent with spin–orbit coupling, with no atom moved.", "Coordinates of k are in the reciprocal axes of the conventional cell.", "The remaining notes are on the crystal's structure and ground state.", "In a crystal of molecules, the gap in r²SCAN+rVV10 was typically 35 to 45% narrower than by G₀W₀ in our tests."], "structure": {"cell": {"a": 5.398, "b": 9.107, "c": 13.298, "beta": 96.38}, "sites": [["C", "2a", 0.0089, 0, 0.205], ["C", "2a", 0.075, 0.9493, 0.5696], ["C", "2a", 0.0977, 0.5257, 0.8931], ["C", "2a", 0.1153, 0.4107, 0.7323], ["C", "2a", 0.121, 0.0648, 0.6534], ["C", "2a", 0.1402, 0.7887, 0.5942], ["C", "2a", 0.323, 0.4623, 0.9302], ["C", "2a", 0.3411, 0.3443, 0.7675], ["C", "2a", 0.3767, 0.8555, 0.8061], ["C", "2a", 0.3959, 0.0868, 0.6957], ["C", "2a", 0.4181, 0.7589, 0.6241], ["C", "2a", 0.4424, 0.3709, 0.8671], ["C", "2a", 0.4597, 0.0146, 0.7992], ["C", "2a", 0.4786, 0.2486, 0.7], ["C", "2a", 0.4953, 0.7485, 0.7376], ["H", "2a", 0.0101, 0.0397, 0.7155], ["H", "2a", 0.0369, 0.3964, 0.6543], ["H", "2a", 0.0476, 0.1684, 0.6212], ["H", "2a", 0.029, 0.7453, 0.6515], ["H", "2a", 0.0848, 0.725, 0.5257], ["H", "2a", 0.122, 0.4543, 0.4606], ["H", "2a", 0.1843, 0.0496, 0.2336], ["H", "2a", 0.1779, 0.9831, 0.5067], ["H", "2a", 0.1733, 0.8481, 0.7929], ["H", "2a", 0.3017, 0.2599, 0.2485], ["H", "2a", 0.3232, 0.7495, 0.2699], ["H", "2a", 0.3384, 0.5218, 0.1788], ["H", "2a", 0.3706, 0.0787, 0.855], ["H", "2a", 0.4061, 0.4855, 1.0062], ["H", "2a", 0.3796, 0.8224, 0.1045], ["H", "2a", 0.424, 0.8177, 0.8841], ["H", "2a", 0.4496, 0.637, 0.76], ["H", "2a", 0.4682, 0.4082, 0.5987], ["H", "2a", 0.4802, 0.1491, 0.4881], ["H", "2a", 0.4749, 0.3447, 0.4091], ["H", "2a", 0.5143, 0.0379, 0.6428], ["O", "2a", 0.4527, 0.3014, 0.5981], ["O", "2a", 0.4948, 0.6224, 0.5807], ["Br", "2a", 0.0619, 0.1558, 0.0222]], "relaxed_in": "r²SCAN+rVV10", "starting_structure": "a measured one from the Crystallography Open Database"}, "values": {"r²SCAN_gap_without_the_coupling_eV": 4.23, "r²SCAN_gap_with_the_coupling_eV": 4.22, "valence_top_at": "zone-boundary point k = (0.5, 0, −0.5)", "conduction_bottom_at": "near k = (0.5, 0.46, 0)", "valence_spin_splitting_meV": 0, "valence_spin_splitting_coefficient_α_eV_Å": "under 0.05", "conduction_spin_splitting_meV": 0}, "ground_state": {"method": "r²SCAN+rVV10", "program": "dft", "energy_above_hull_meV_per_atom": 132, "magnetic_order": "none"}, "notes_on_the_results": {"notes": ["Without the coupling, neither edge is a threefold level that lies clear of the other bands, so no split-off energy is given.", "Spins at the valence edge: the band's two branches lie within 1 meV of each other. Near the zone-boundary point k = (0.5, 0, −0.5) they have no splitting that is linear in k, or one with a coefficient under 0.05 eV Å. The fit gives about 0.015, which is too small to be resolved here.", "Spins at the conduction edge: the band's two branches lie within 1 meV of each other. At the zone-boundary point k = (0.5, 0.5, 0) the level is fourfold, or nearly, so no one linear coefficient describes it."]}, "run_times": {"this_property": ["r²SCAN single point, 2 runs (78 atoms): 10 s (16 k-points) and 24 s (72 k-points) on 16 vCPUs (AMD EPYC).", "r²SCAN single point with band energies, 3 runs (78 atoms, 16 k-points): from 19 s (bands at 19 k-points) to 45 s (bands at 67 k-points) on 16 vCPUs (AMD EPYC), summing to 91 s.", "r²SCAN+SOC single point with band energies (78 atoms, 16 k-points, with a search for the band edges over many further k-points): 4.5 min on 16 vCPUs (AMD EPYC).", "Together these used 1.8 vCPU-hours."]}}